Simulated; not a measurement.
{"formula": "Co2Ni5", "space_group": "C2/c", "property": "magnetic moments under pressure", "method": {"name": "r²SCAN, from cells of slightly less and more volume with the shape and atoms relaxed, at 0 K", "program": "dft", "known_error": "In our tests of r²SCAN on three strongly magnetic metals, the net moment's fall with pressure was within 12% of the measured one in two of them, but three times too small in YFe₂, and in 29 crystals whose d ln m/d ln V was 1 or more, another meta-GGA found no magnetic order in half, and typically differed by a factor of two in the rest."}, "notes": ["The remaining notes are on the crystal's structure and ground state.", "r²SCAN puts the magnetic metals Cr, Fe and Co too low in energy beside many of their compounds, so one that has been made can seem unstable, most of all where that element is among its competing phases.", "r²SCAN can give a metal moments that are too large, or that the real one lacks, and can choose the wrong order."], "structure": {"cell": {"a": 10.898, "b": 4.296, "c": 6.332, "beta": 93.09}, "sites": [["Co", "8f", 0.0707, 0.161, 0.1068], ["Ni", "4e", 0, 0.6614, 0.25], ["Ni", "8f", 0.1415, 0.337, 0.4649], ["Ni", "8f", 0.2142, 0.1643, 0.8217]], "relaxed_in": "r²SCAN", "starting_structure": "a calculated one from the Alexandria database"}, "values": {"log_moment_slope_with_log_volume": 0.52, "hydrostatic_bulk_modulus_GPa": 222}, "ground_state": {"method": "r²SCAN", "program": "dft", "energy_above_hull_meV_per_atom": 30, "magnetic_order": "ferromagnetic"}, "notes_on_the_results": {"notes": ["With 2% less and more volume (steps of 0.02 in ln V), and the shape and atoms relaxed, in the same magnetic order, the pressure changes by +4.65 and −4.21 GPa, which is a bulk modulus of 222 GPa. Each 1% of volume changes a by 0.34%, b by 0.35% and c by 0.31%, and the angles too.", "The integral of the spin density's size, which is 1.27 μB per atom, changes by −1.05% when squeezed and by +1.04% when stretched, so d ln m/d ln V is 0.52. The net moment changes by −0.061 and +0.061 μB per formula unit."]}, "run_times": {"this_property": ["r²SCAN relaxation in a fixed cell, 7 runs (14 atoms, 600 k-points, spin-polarised): from 37 s (1 step) to 1.7 min (3 steps) on 16 vCPUs (AMD EPYC), summing to 8.4 min."]}}